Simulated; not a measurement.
{"film": "amorphous In–Ga–Zn oxide (In:Ga:Zn = 1:3:2)", "defect": "an oxygen vacancy", "series": "Oxygen vacancies in amorphous In–Ga–Zn oxide (In:Ga:Zn = 1:3:2), from site to site", "method": "Plane-wave PAW DFT in our DFT code, at the one k-point (¼, ¼, ¼) and at the film's own fixed lattice. r²SCAN found the structures, with the middle of a smooth cutoff at 330 eV in the searches and then at 540 eV. HSE06, DD-PBE0 and HISS are single points at those structures, at 510 eV. DD-PBE0 has 1/ε∞ = 0.294 of exact exchange, by the film's calculated ε∞, and HISS is a double range-separated hybrid. An even number of electrons was relaxed without spin, and then tested for a lower magnetic state in r²SCAN, but in the hybrids only at saddles with a narrow gap. \"HSE06, relaxed\" is no single point, but has each structure converged again in HSE06. At each charge DFT relaxed starting structures about the site, and for a full shell that stayed there a learned potential proposed more. The lowest form at the site was taken, which needn't be the lowest in the cell. Where hops were searched, it then settled, step by step, into any lower minimum that it reaches with its electrons kept, either over less than 0.2 eV or, if that minimum is no hop away, by a way no higher than its lowest hop. Values are for the settled form unless they say otherwise. A vacancy lies at that O site of the perfect film which is left over when all O are matched to those by the least movement, so it can move while trapped electrons stay on some of the same metals. An ionised one often settles at another site, and its main level then includes that move. Annealing, which wasn't done, would let an ionised one find lower sites and the glass close up further about it, and so raise its levels. A formation energy has the Fermi level at the conduction edge, counts O from ½O₂ and H from ½H₂ at rest, and has Kumagai and Oba's correction for a charge's images. A level (q/q′) is the Fermi level at which those charges tie. Levels are counted from the same method's conduction edge in the perfect cell, with its atoms at rest, so a negative one is in the gap and a positive one in the band. That edge is at Γ, from a 2×2×2 mesh. Electrons that spread over more than a quarter of the atoms are the band's, and give no value. Atoms' shares and charges, lengths and harmonic wavenumbers are r²SCAN's. A free energy adds the ideal gas and three modes for each atom that comes or goes, and no other change in the film's vibrations or edges. To see whether the glass itself had relaxed, each full shell's form was undone, with any missing O put back in the best of up to 25 holes. A form one hop away wasn't, and may include such a gain. It's the end of one of the lowest few hops, and others may end lower. In, Ga and Zn count as bonded to O within 2.65, 2.35 and 2.5 Å, and to H within 2.45, 2.2 and 2.25. A bond to O is broken or made if it passes that by 0.15 Å on both sides. Coordinates are in Å from the O, the vacant site, the H or the middle of two H.", "film's_making": "The film is modelled by 8 cubic, periodic and stoichiometric cells of 168 atoms, with no surface and no hydrogen of their own. A learned potential cooled each from a melt, at 10 K/ps from 1,900 to 700 K, at no pressure. r²SCAN relaxed the cells to zero pressure, though a cube keeps a shear stress of about 1 GPa, and aged them: it put a vacancy (neutral, and +2) or a proton at each O, or a hydride beside each metal atom, relaxed, undid that and relaxed again, and kept any form that was over 0.04 eV lower with no O–O or metal–metal bond. A wider search can still find lower ones. A sputtered or ALD film isn't made so, and its structure may differ.", "known_errors": "At 34 sites r²SCAN's search was repeated with twice the effort and another seed. Of their 60 forms, 49 kept their energy within 0.05 eV. Seven came out lower, by up to 0.4 eV (about 30% of r²SCAN's gap), and four higher, by up to 0.75. Forms in five compositions were relaxed again in cells eight times as large, in r²SCAN at the lower cutoff and with no new search. Some bare vacancies then gave their electrons to the band, and fell by 0.4 to 1.5 eV (30% of r²SCAN's gap or more), so the small cell can hold forms that a film wouldn't. They were all three neutral ones whose filled level lay within 0.3 eV of the conduction edge, three of 13 from there to 0.7, and seven of nine at +1 within 0.6, but none of 13 deeper forms. With electrons kept at the defect, 39 levels moved by 0.05 eV (root mean square; 4% of that gap), and 81 formation energies by 0.06, but 20 others, in which more than five atoms move over 0.5 Å, by 0.18 (15%). At the same structures, 16 r²SCAN levels differed in VASP by 0.04 eV, and 40 formation energies by 0.07 (root mean squares; 3 and 5% of the gap). From each method's conduction edge, 29 levels lay on average 0.57 eV higher in r²SCAN than in the RPA with G₀W₀'s edge, and 0.40 higher in HSE06 (19 and 14% of G₀W₀'s gap). DD-PBE0's and HISS's differed from the RPA's by 2 and 5% of it (root mean squares), though their gaps are 17% wider. Where the ionised vacancy barely stays at its site, how far it settles depends on the search. ", "lab_check": "We found no measured thermodynamic level or formation energy of this defect in an amorphous film, so those and their trends with composition are unchecked. In crystalline ZnO, each method makes the vacancy deep, with no stable +1 charge, as is observed. Its filled level's depth there was 32% (1.0 eV) less than its absorption peak's energy in HSE06, which misses our bar of 0.8 eV, and 9 to 11% less in DD-PBE0 and HISS. With no bar set, 53 neutral vacancies' filled levels in amorphous InGaZnO₄ were compared with the mean optical depths of states in two sorts of transistor, which were put down to vacancies only by comparison with DFT. On average HSE06's were 17 and 31% too shallow, DD-PBE0's 36 and 13% too deep, and HISS's within 15%. HSE06's gap of amorphous InGaZnO₄ is 21% under measured ones, and DD-PBE0's and HISS's are 8 to 9% over.", "cell": {"atoms": "In12 Ga36 Zn24 O96", "side_Å": 12.92, "film's_density_g/cm³": 5.48}, "site": "cell 4, site 130 (InGaZn), an O that was chosen at random, apart from its cell's others", "that_O_in_the_perfect_film": {"its_metals_(and_how_many_O_each_has)": "Ga at 1.83 Å (4 O), Zn at 1.90 Å (4 O), In at 2.20 Å (6 O)", "Bader_charge_e": -1.31, "electron's_potential_energy_over_the_mean_at_O_eV": 0.52, "atoms_within_3.5_Å_xyz": "O 0.00 0.00 0.00; Ga 0.66 -1.23 -1.19; Zn 0.20 1.87 -0.24; In -1.23 -1.43 1.12; O -0.74 -2.38 -0.76; O 0.80 -2.24 1.74; O 2.23 -1.94 -0.38; Ga 2.38 -1.10 1.54; O 0.89 -0.50 -2.89; O -1.53 2.75 0.50; O -2.27 -0.03 2.25; O 0.20 2.41 -2.19; O 1.15 2.82 1.20; O 3.20 0.43 0.93; In -0.81 0.90 -3.17"}, "cell's_gap_eV": {"r²SCAN": 1.77, "HSE06": 2.94, "DD-PBE0": 4.08, "HISS": 3.84, "HSE06, relaxed": 2.99}, "calculated_static_permittivity_in_the_correction": 11.3, "charges": [{"charge": "+2", "starting_structures": "28, of which 4 went to another place or bonding", "film's_change": {"furthest_move": "Ga by 1.47 Å", "move_over_0.5_Å": "3 Ga, 6 O, 1 Zn and 1 In", "bonds_broken": "2 In–O and 3 Ga–O", "bonds_made": "1 In–O, 3 Ga–O and 3 Zn–O"}, "atoms_within_3.5_Å_xyz": "In -1.23 -1.76 1.06; Zn 0.43 2.33 -0.46; O -0.54 -2.26 -0.86; O -1.41 2.45 0.37; O 0.98 -2.10 1.69; O -2.01 -0.19 2.23; Ga 2.50 -1.04 1.77; Ga 1.01 -2.28 -2.14; O 1.04 -0.64 -3.06; O 2.32 -2.22 -0.80; O 0.22 2.34 -2.35; O 1.07 2.92 1.28; In -0.60 0.69 -3.24; O 3.33 -0.01 0.50; Zn -2.64 1.51 1.60", "formation_energy_eV": {"r²SCAN": 3.86, "HSE06": 4.15, "DD-PBE0": 5.14, "HISS": 5.15, "HSE06, relaxed": 4.22}, "of_which_the_images'_correction_in_r²SCAN_eV": 0.46, "a_lower_form_one_hop_away": {"hop": "the vacancy moves", "barrier_in_r²SCAN_eV": 1.39, "formation_energy_eV": {"r²SCAN": 3.62, "HSE06": 3.83, "DD-PBE0": 4.81, "HISS": 4.68, "HSE06, relaxed": 3.88}}}, {"charge": "+1", "starting_structures": "4, of which 2 gave electrons to the conduction band", "trapped_electrons": {"of_the_highest_filled_level": "Ga with 3 O has 28% (and gains 0.47 e), Zn with 4 O has 17% (and gains 0.19 e)", "closest_of_those_metals": "Ga–Zn at 3.05 Å, against 3.27 in the perfect film"}, "film's_change": {"furthest_move": "O by 1.10 Å", "move_over_0.5_Å": "3 O", "bonds_broken": "1 Ga–O"}, "trapped_electrons'_Kohn–Sham_level_eV": {"r²SCAN": -1.26, "HSE06": -1.92, "DD-PBE0": -2.96, "HISS": -2.57, "HSE06, relaxed": -1.9}, "formation_energy_eV": {"r²SCAN": 4.51, "HSE06": 4.64, "DD-PBE0": 5.19, "HISS": 5.35, "HSE06, relaxed": 4.66}, "of_which_the_images'_correction_in_r²SCAN_eV": 0.14}, {"charge": "0", "starting_structures": "29, of which 5 gave electrons to the conduction band", "trapped_electrons": {"of_the_highest_filled_level": "Ga with 3 O has 23% (and gains 0.76 e), Zn with 3 O has 19% (and gains 0.42 e)", "closest_of_those_metals": "Ga–Zn at 2.52 Å, against 3.27 in the perfect film"}, "film's_change": {"furthest_move": "Ga by 0.50 Å"}, "atoms_within_3.5_Å_xyz": "Ga 0.67 -0.76 -1.02; Zn 0.25 1.60 -0.26; O -0.71 -2.07 -0.73; In -1.30 -1.62 1.23; O 2.20 -1.82 -0.33; O 0.78 -2.20 1.78; O -1.48 2.56 0.40; Ga 2.44 -1.07 1.56; O 0.90 -0.48 -2.93; O -2.20 -0.08 2.25; O 1.12 2.73 1.13; O 0.25 2.45 -2.25; In -0.78 0.93 -3.20; O 3.28 0.47 0.96", "trapped_electrons'_Kohn–Sham_level_eV": {"r²SCAN": -1.3, "HSE06": -2.0, "DD-PBE0": -3.02, "HISS": -2.6, "HSE06, relaxed": -2.02}, "formation_energy_eV": {"r²SCAN": 3.67, "HSE06": 3.51, "DD-PBE0": 3.6, "HISS": 3.93, "HSE06, relaxed": 3.51}}], "level_(+2/0)_from_the_conduction_edge_eV": {"r²SCAN": -0.09, "HSE06": -0.32, "DD-PBE0": -0.77, "HISS": -0.61, "HSE06, relaxed": -0.35}, "that_level_with_the_lower_forms_one_hop_away_eV": {"r²SCAN": 0.03, "HSE06": -0.16, "DD-PBE0": -0.6, "HISS": -0.37, "HSE06, relaxed": -0.19}, "stable_charge_at_the_conduction_edge,_before_any_hop": {"r²SCAN": "0", "HSE06": "0", "DD-PBE0": "0", "HISS": "0", "HSE06, relaxed": "0"}, "those_methods_agree_on_it": true, "levels_with_every_charge_at_the_chosen_site_eV": {"(+2/+1)": {"r²SCAN": 0.66, "HSE06": 0.49, "DD-PBE0": 0.04, "HISS": 0.21, "HSE06, relaxed": 0.44}, "(+1/0)": {"r²SCAN": -0.84, "HSE06": -1.13, "DD-PBE0": -1.58, "HISS": -1.42, "HSE06, relaxed": -1.15}}, "correlation_energy_U_there,_the_second_electron's_level_less_the_first's_eV": {"r²SCAN": -1.5, "HSE06": -1.62, "DD-PBE0": -1.63, "HISS": -1.63, "HSE06, relaxed": -1.59}, "notes": ["At charge +2, the film doesn't go back once the defect is undone, but in r²SCAN stays 1.01 eV over where it began.", "In r²SCAN, the other charge is the stable one after that hop."], "note_on_the_runs": "A run of rough relaxations has up to four, with the time of all and the steps of the longest.", "run_times": ["rough r²SCAN relaxations of a search, in our DFT code, 32 runs (167 to 168 atoms): 68 to 737 s each on 8 vCPUs (AMD EPYC, Intel Xeon).", "relaxations with a learned potential, and not DFT, 2 runs (167 atoms): 4 to 6 s each on one shared H100.", "r²SCAN relaxation and single point, in our DFT code, 4 runs (167 to 168 atoms): 184 to 346 s each on 8 vCPUs (AMD EPYC).", "single points in HSE06, DD-PBE0, HISS, with the search for lower states, in our DFT code, 3 runs (167 to 168 atoms): 43 to 58 s each on one H200.", "HSE06 relaxation and single point, in our DFT code, 3 runs (167 to 168 atoms): 21 to 33 s each on one H200.", "rough r²SCAN relaxations of a search, in our DFT code, 2 runs (167 atoms): 175 to 208 s each on 4 vCPUs (AMD EPYC).", "single points in HSE06, DD-PBE0, HISS, with the search for lower states, in our DFT code (167 atoms): 160 s on one H100.", "HSE06 relaxation and single point, in our DFT code (167 atoms): 60 s on one H100.", "the molecule O₂ in each method, in our DFT code (2 atoms): 68 s on one H200.", "r²SCAN force constants by finite differences, in our DFT code (168 atoms): 239 s on 8 vCPUs (AMD EPYC).", "rough r²SCAN relaxations of a search, in our DFT code (168 atoms): 7 s on one H200.", "r²SCAN relaxation and single point, in our DFT code (168 atoms): 17 s on one H200.", "single points in r²SCAN, HSE06, DD-PBE0, HISS, with the search for lower states, in our DFT code (168 atoms): 129 s on one H200.", "single points in HSE06, with the search for lower states, in our DFT code (168 atoms): 38 s on one H200."]}